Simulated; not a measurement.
{"formula": "KAlSiO4", "space_group": "P31c", "property": "lattice thermal conductivity", "of": {"temperature_K": 300}, "method": {"name": "the phonons' Boltzmann equation by relaxation times, with three-phonon and isotope scattering, and wave-like tunnelling between branches, on forces from r²SCAN", "program": "The DFT code and phono3py 4.13, with our own scripts for the force constants", "known_error": "In our tests near 300 K, some in PBEsol, crystals that were too anharmonic for this method or had imaginary modes came out at 0.3 to 4 times the measured value."}, "notes": ["An element's sites are numbered in the order in which the structure lists them.", "Wavevectors q are in the reciprocal axes of the conventional cell.", "The remaining notes are on the crystal's structure and ground state.", "The gap in r²SCAN is typically 20 to 30% too narrow, by our tests."], "caution": "Some of these results are doubtful; see the notes after them.", "structure": {"cell": {"a": 5.147, "c": 8.774}, "sites": [["K", "2a", 0, 0, 0], ["Al", "2b", "1/3", "2/3", 0.1929], ["Si", "2b", "1/3", "2/3", 0.8107], ["O", "2b", "1/3", "2/3", 0.9951], ["O", "6c", 0.0149, 0.3909, 0.7526]], "relaxed_in": "r²SCAN", "starting_structure": "a measured one from the Crystallography Open Database"}, "values": {"conductivity_W_per_m_K": null}, "ground_state": {"method": "r²SCAN", "program": "dft", "energy_above_hull_meV_per_atom": 0, "magnetic_order": "none"}, "notes_on_the_results": {"notes": ["The conductivity isn't settled, since the fitted force constants give imaginary phonons, among them one of 5i cm⁻¹ at q = (1/12, 1/12, 0) (in the Brillouin zone of P31c), with 78% of its kinetic energy on O (44% on O1 and 34% on O2), which may be the fit's error or a real instability.", "With the imaginary modes simply left out, phono3py gives 1.8 W/(m K) at 300 K, as a mean over directions, with principal values from 1.3 to 2.7. That is by relaxation times and tunnelling, and without four-phonon scattering. It may be far off, and counts as no value. In our test in DFT, five real crystals with modes of up to 110i cm⁻¹ came out at 0.3 to 1.9 times their measured conductivities.", "In its harmonic spectrum, by frozen waves, a mode at Γ or on the zone's boundary is too soft, beside the calculation's noise, to be sure of its frequency or that it's real."]}, "run_times": {"this_property": ["Drawing of randomly displaced supercells: 2 s on 4 vCPUs (Intel Xeon).", "r²SCAN single point, 84 runs: from 6 s (70 atoms, 4 k-points) to 12 s (70 atoms, 6 k-points) on 16 vCPUs (AMD EPYC), summing to 12 min.", "r²SCAN single point, 20 runs: from 12 s (42 atoms, 6 k-points) to 21 s (42 atoms, 2×2×2 k-mesh) on 4 vCPUs (AMD EPYC), summing to 5.0 min.", "r²SCAN DFPT permittivity and Born charges with their ground state (14 atoms, 48 k-points, further k-points of its own for the field's response): 12 s on 16 vCPUs (AMD EPYC).", "phono3py, harmonic phonons, after a fit of force constants to given forces (14 atoms, 605 q-points): 52 s on 16 vCPUs (Intel Xeon).", "phono3py, phonon Boltzmann transport by relaxation times with three-phonon scattering, after a fit of force constants to given forces (14 atoms, 605 q-points): 1.9 min on 16 vCPUs (Intel Xeon).", "Together these used 4.2 vCPU-hours."]}}